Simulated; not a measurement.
{"film": "amorphous In–Zn oxide (In:Zn = 2:1)", "defect": "an added water molecule", "series": "Water molecules in amorphous In–Zn oxide (In:Zn = 2:1), from site to site", "method": "Plane-wave PAW DFT in our DFT code, at the one k-point (¼, ¼, ¼) and at the film's own fixed lattice. r²SCAN found the structures, with the middle of a smooth cutoff at 330 eV in the searches and then at 540 eV. HSE06, DD-PBE0 and HISS are single points at those structures, at 510 eV. DD-PBE0 has 1/ε∞ = 0.246 of exact exchange, by the film's calculated ε∞, and HISS is a double range-separated hybrid. An even number of electrons was relaxed without spin, and then tested for a lower magnetic state in r²SCAN, but not in the hybrids. \"HSE06, relaxed\" is no single point, but has each structure converged again in HSE06. At each charge DFT relaxed starting structures about the site. Where a first round of those gave a form of the wanted sort, with an even number of electrons, a learned potential proposed more. The lowest form of that sort was taken, which needn't be the lowest in the cell. Where hops were searched, it then settled, step by step, into any lower minimum that it reaches with its charge kept, either over less than 0.2 eV or, if that minimum is no hop away, by a way no higher than its lowest hop. The film wasn't annealed about it. Only the neutral molecule was searched, whole or split into two hydroxyls. For those, each H in turn was also tried on every O within 6 Å of the chosen one, so they needn't be neighbours. The first starts lay within about 3.5 Å of the chosen O, and were followed wherever they relaxed to. No dispersion correction was added, which would lower a molecule's energy in the film. Its turning and rattling are treated as harmonic vibrations, which is crude in a wide void. A formation energy counts from the free molecule at rest. The edges are from a 2×2×2 mesh through Γ. Electrons that spread over more than a quarter of the atoms are the band's, and give no value. Atoms' charges and spins, lengths and harmonic wavenumbers are r²SCAN's, the last with all but the defect's own atoms held. A free energy adds the ideal gases, those atoms' modes and an O₂'s spin states, less the chosen O's three modes for each O of the film that those atoms include or replace, and no other change in the film's vibrations or edges. To see whether the glass itself had relaxed, each of r²SCAN's forms was undone and relaxed, which can miss a gain. A form one hop away wasn't, and may include one. It's the end of a hop that was recorded, and others may end lower. In, Ga and Zn count as bonded to O, F or N within 2.65, 2.35 and 2.5 Å, and to Cl within 0.35 more. Two anions are bonded within 2.1 Å, or 2.3 with Cl. A metal's count of O leaves out an added O₂. Its bond to O is broken or made if it passes that length by 0.15 Å on both sides. Coordinates are in Å from the middle of the defect's anions, or from the O that has most of a lone hole, as are a form's distances to the chosen site and to other forms. The film's change leaves out any atom that is added or taken out, with its bonds.", "film's_making": "The film is modelled by 8 cubic, periodic and stoichiometric cells of 168 atoms, with no surface and no hydrogen of their own. A learned potential cooled each from a melt, at 30 K/ps from 1,900 to 700 K, at no pressure. Most compositions were cooled more slowly, but those like this one then tend to crystallise. r²SCAN relaxed the cells to zero pressure, though a cube keeps a shear stress of about 1 GPa, and aged them: it put a vacancy (neutral, and +2) or a proton at each O, or a hydride beside each metal atom, relaxed, undid that and relaxed again, and kept any form that was over 0.04 eV lower with no O–O or metal–metal bond. A wider search can still find lower ones. A sputtered or ALD film isn't made so, and its structure may differ.", "known_errors": "At 30 sites of ten such defects in three compositions, r²SCAN's search was repeated with up to twice the starts and other random shakes. Of their 55 forms, 51 kept their energy within 0.05 eV. The other four differed by 0.3 to 0.5 eV (20 to 35% of r²SCAN's mean gap), two each way, so a search can miss a lower form. In cells four times as large, relaxed again in r²SCAN at the lower cutoff and with no new search, 55 formation energies moved by 0.13 eV, and 39 levels by 0.12 (root mean squares; both about 9% of that gap). Those of charged added O, of two holes and of two trapped electrons moved by up to 0.5. At the same structures, 16 r²SCAN levels differed in VASP by 0.04 eV, and 47 formation energies by 0.08 (root mean squares; 3 and 6% of that gap).", "lab_check": "No energy or level of this defect in an amorphous film was compared with a measurement, so those and their trends with composition are unchecked. In crystals, the enthalpies of making Zn(OH)₂, GaOOH and In(OH)₃ from their metals' oxides and water vapour were compared with measured ones, at 298 K and with r²SCAN's harmonic modes. HSE06's were 20% off (0.14 eV for each H₂O; a root mean square), within our bar of 0.2 eV, DD-PBE0's 19%, HISS's 18% and r²SCAN's 6%. HSE06's changes between metals were off by 97% of the measured changes (0.2 eV), which misses our bar of 50%, mostly as it binds GaOOH's water too weakly. The other hybrids' were about as far off, and r²SCAN's by 25%.", "cell": {"atoms": "In48 Zn24 O96", "side_Å": 13.01, "film's_density_g/cm³": 6.48}, "site": "cell 7, site 121, an O that was chosen beside its cell's widest void", "cell's_gap_eV": {"r²SCAN": 0.91, "HSE06": 1.94, "DD-PBE0": 2.59, "HISS": 2.83, "HSE06, relaxed": 2.01}, "charges": [{"charge": "0", "starting_structures": "169", "it_is": "two hydroxyls", "its_anions": [{"atom": "O", "its_metals_(and_how_many_O_each_has)": "Zn at 1.99 Å (4 O), In at 2.29 Å (6 O), In at 2.33 Å (5 O)", "Bader_charge_e": -1.28}, {"atom": "O", "its_metals_(and_how_many_O_each_has)": "Zn at 1.94 Å (4 O), Zn at 2.06 Å (4 O), In at 2.37 Å (6 O)", "Bader_charge_e": -1.25}], "hydrogen": [{"nearest_O_Å": 0.968, "next_O_Å": 2.49, "between_those_O_Å": 3.45, "nearest_O's_metals": "Zn at 1.94 Å (4 O), Zn at 2.06 Å (4 O), In at 2.37 Å (6 O)", "other_H_Å": 3.283, "Bader_charge_e": 0.58}, {"nearest_O_Å": 1.002, "next_O_Å": 1.74, "between_those_O_Å": 2.73, "nearest_O's_metals": "Zn at 1.99 Å (4 O), In at 2.29 Å (6 O), In at 2.33 Å (5 O)", "other_H_Å": 3.283, "Bader_charge_e": 0.62}], "from_the_chosen_site_Å": 2.43, "film's_change": {"furthest_move": "Zn by 1.77 Å", "move_over_0.5_Å": "2 Zn, 5 O and 1 In", "bonds_broken": "1 In–O and 5 Zn–O", "bonds_made": "3 In–O and 1 Zn–O"}, "atoms_within_3.5_Å_xyz": "O 1.34 0.25 -0.34; O -1.34 -0.25 0.34; H 1.39 0.10 0.65; In -0.37 1.77 -0.42; H -1.86 0.04 1.10; Zn -0.95 -2.12 0.68; O -0.17 1.97 1.74; Zn -2.08 -0.34 -1.58; In 1.66 -1.88 -1.22; O 1.84 -0.31 2.28; O -0.85 -1.66 -2.29; O -2.30 1.57 -1.42; O 0.49 -3.12 -0.06; Zn 3.07 1.02 -0.97; O -0.06 2.29 -2.49; O -0.73 -2.03 2.61", "its_own_atoms'_wavenumbers_cm⁻¹": [3696, 3030, 1132, 1079, 902, 548, 459, 428, 352, 320, 308, 221], "formation_energy_eV": {"r²SCAN": -1.25, "HSE06": -0.99, "DD-PBE0": -1.0, "HISS": -1.29, "HSE06, relaxed": -1.0}, "to_add_for_a_free_energy_eV": {"against": "0.01 bar of H₂O"}, "lowest_form_of_the_other_sort": {"it_is": "a whole molecule", "its_anions": [{"atom": "O", "its_metals_(and_how_many_O_each_has)": "Zn at 2.18 Å (5 O), Zn at 2.43 Å (5 O)", "Bader_charge_e": -1.27}], "hydrogen": [{"nearest_O_Å": 1.012, "next_O_Å": 1.52, "between_those_O_Å": 2.51, "nearest_O's_metals": "Zn at 2.18 Å (5 O), Zn at 2.43 Å (5 O)", "other_H_Å": 1.625, "Bader_charge_e": 0.63}, {"nearest_O_Å": 0.978, "next_O_Å": 2.04, "between_those_O_Å": 2.98, "nearest_O's_metals": "Zn at 2.18 Å (5 O), Zn at 2.43 Å (5 O)", "other_H_Å": 1.625, "Bader_charge_e": 0.61}], "from_the_chosen_site_Å": 2.36, "film's_change": {"furthest_move": "O by 0.38 Å"}, "its_own_atoms'_wavenumbers_cm⁻¹": [3499, 2766, 1593, 1070, 817, 735, 379, 222, 161], "formation_energy_eV": {"r²SCAN": -0.44, "HSE06": -0.15, "DD-PBE0": -0.16, "HISS": -0.28, "HSE06, relaxed": -0.15}, "to_add_for_a_free_energy_eV": {"against": "0.01 bar of H₂O"}}}], "two_hydroxyls_over_the_whole_molecule_eV": {"r²SCAN": -0.81, "HSE06": -0.84, "DD-PBE0": -0.84, "HISS": -1.01, "HSE06, relaxed": -0.84}, "notes": ["At charge 0, the film doesn't go back once the defect is undone, but in r²SCAN stays 0.23 eV over where it began."], "note_on_the_runs": "A run of rough relaxations has up to four, with the time of all and the steps of the longest.", "run_times": ["rough r²SCAN relaxations of a search, in our DFT code, 48 runs (168 to 171 atoms): 61 to 2,226 s each on 4 vCPUs (AMD EPYC, Intel Xeon).", "relaxations with a learned potential, and not DFT (171 atoms): 8 s on one shared H100.", "r²SCAN relaxation and single point, in our DFT code, 4 runs (168 to 171 atoms): 187 to 423 s each on 8 vCPUs (AMD EPYC, Intel Xeon).", "single points in HSE06, DD-PBE0, HISS, with the search for lower states, in our DFT code, 2 runs (171 atoms): 41 to 43 s each on one H100.", "HSE06 relaxation and single point, in our DFT code, 2 runs (171 atoms): 26 to 33 s each on one H100.", "r²SCAN force constants by finite differences, in our DFT code, 3 runs (168 to 171 atoms): 185 to 1,454 s each on 8 vCPUs (AMD EPYC, Intel Xeon).", "the molecule H₂O in each method, with its modes, in our DFT code (3 atoms): 147 s on 8 vCPUs (AMD EPYC).", "single points in HSE06, DD-PBE0, HISS, with the search for lower states, in our DFT code (168 atoms): 51 s on one H200.", "HSE06 relaxation and single point, in our DFT code (168 atoms): 23 s on one H200.", "single points in r²SCAN, HSE06, DD-PBE0, HISS, with the search for lower states, in our DFT code (168 atoms): 124 s on one H200.", "single points in HSE06, with the search for lower states, in our DFT code (168 atoms): 36 s on one H200."]}